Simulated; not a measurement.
{"formula": "AlAs", "space_group": "F-43m", "property": "relaxed structure and ground state", "method": {"name": "OFR2", "program": "VASP 6.6.1", "in_general": "The crystal is relaxed with density functional theory in VASP, a plane-wave PAW code, using OFR2, a meta-GGA functional that takes the density's Laplacian in place of the orbitals' kinetic energy, with spin. DFT starts from a learned potential's guess (PET-MAD or PET-OMat) where that lies near the starting structure, and from the starting structure too where the guess goes far. A few collinear magnetic orders are tried wherever a moment survives, and the relaxation keeps the starting symmetry unless such an order lowers it. All this is at 0 K, for perfectly ordered crystals, without zero-point energy, spin–orbit coupling, a Hubbard U or long-range dispersion forces. VASP gives the energies, forces and stresses, and our own optimiser moves the atoms and the cell, with the stress corrected for the finite cutoff. In our tests 14 of 17 magnets with up to four atoms gave a result, for 4 to 38 core-hours each, and most larger ones hadn't after three hours on 16 CPUs. Its stress missed its energy's slope by enough to move the volumes of elemental H, Mn and Fe by 4 to 5%, and its forces on Zr were noisy by up to 0.08 eV/Å. Two elements that it doesn't take here converged in it to energies that seem too low by over 0.1 eV per atom, and a compound could do the same.", "caveats": ["In our tests this functional took one or more elements, which it isn't run on, to energies that seem too low by over 0.1 eV per atom. A compound could do the same."]}, "values": {"volume_Å3_per_atom": 22.71, "density_g_per_cm3": 3.73, "formation_energy_eV_per_atom": -0.554, "band_gap_eV": 1.58, "least_direct_gap_eV": 2.28, "magnetic_order": "none"}, "structure": {"cell": {"a": 5.664}, "sites": [["Al", "4a", 0, 0, 0], ["As", "4c", 0.25, 0.25, 0.25]], "relaxed_in": "OFR2", "starting_structure": "a measured one from the Crystallography Open Database", "before_relaxation": {"space_group": "F-43m", "cell": {"a": 5.661}, "sites": [["Al", "4a", 0, 0, 0], ["As", "4c", 0.25, 0.25, 0.25]]}}, "measured": ["Measured at an unlisted temperature: a = 5.661 Å (Leszczynski et al., Crystal Research and Technology 27, 97, 1992; COD 1540257). The relaxed volume is 0.2% larger."], "notes_on_the_results": {"notes": ["Relaxed AlAs: space group F-43m, 2 atoms in the primitive cell, 22.71 Å³ per atom, 3.73 g/cm³", "Neighbours: Al has 4 As at 2.45 Å [AlAs₄ tetrahedron]. As has 4 Al at 2.45 Å.", "Formation energy: −0.554 eV per atom, from fcc Al (space group Fm-3m) and grey As (space group R-3m).", "Magnetism: no moments survive from a start with parallel spins.", "Band gap (OFR2): 1.58 eV, indirect, from Γ to X. The least direct gap is 2.28 eV, at Γ."]}, "run_times": {"this_calculation": ["VASP, OFR2 single point, 2 runs (2 atoms): 19 s (5×5×5 k-mesh, spin-polarised, light settings) and 21 s (432 k-points) on 4 vCPUs (Intel Xeon).", "The learned potential PET-OMat, finite-difference Hessian to precondition DFT's relaxation (2 atoms): 10 s on 4 vCPUs (AMD EPYC).", "VASP, OFR2 relaxation (2 atoms, 5×5×5 k-mesh, 3 steps): 37 s on 4 vCPUs (Intel Xeon).", "VASP, OFR2 single point with band energies (2 atoms, 6×6×6 k-mesh, bands at 85 k-points): 65 s on 4 vCPUs (Intel Xeon).", "Together these used 10 vCPU-minutes."]}}